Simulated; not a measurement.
{"formula": "Y2NiN2", "space_group": "I4/mmm", "property": "optical response and colour of a metal", "method": {"name": "r²SCAN", "program": "dft", "known_error": "In our tests on 21 metals, its reflectance near 633 nm missed the measured one by 4 percentage points in the median, but by 19 to 28 in copper, TiN and AuAl₂, and in an earlier test by 38 in VN."}, "notes": ["The spectrum is that of independent particles, without local fields or spin–orbit coupling. The free electrons' damping isn't calculated, but taken as 0.1 eV. The transitions between bands are smeared by 0.1 eV, and their lifetimes, which would smooth peaks and dips, are left out.", "A reflectance is a flat surface's at normal incidence, and the colour is that of its mirror reflection in daylight. They and ε are means over polarisations. The film is free-standing and has that mean ε, and the sunlight is AM1.5G. The sphere is far smaller than the wavelength, and a value for a range is a mean over photon energy.", "The lowest plasmon is taken as the first energy at which ε₁ rises through zero with an ε₂ under 2, or under 5 if that zero is sharp. The strongest peak of energy loss can lie far higher. Over 8 eV ε₁ often grazes zero, so the plasmon can be many eV wide, and another zero could have counted. Its energy hasn't been tested against measurement."], "caution": "The crystal's structure or ground state is in some doubt; see the notes after the results.", "structure": {"cell": {"a": 3.448, "c": 12.002}, "sites": [["Y", "4e", 0, 0, 0.3491], ["Ni", "2a", 0, 0, 0], ["N", "4e", 0, 0, 0.1569]], "relaxed_in": "r²SCAN", "starting_structure": "a calculated one from the Alexandria database"}, "values": {"unscreened_plasma_energy_of_free_electrons_eV": 1.58, "least_unscreened_plasma_energy_over_polarisations_eV": 1.18, "polarisation_of_plasmon_and_onset": "along c", "lowest_plasmon_eV": 10.74, "interband_onset_eV": null, "reflectance_percent": {"450 nm": 26, "550 nm": 25, "633 nm": 28, "650 nm": 31}, "permittivity_at_633_nm": {"ε1": 1.5, "ε2": 5.7}, "interband_ε2": {"0.5 eV": 19, "0.75 eV": 25, "1 eV": 39, "1.25 eV": 16, "1.5 eV": 8.7, "2 eV": 5.5, "3 eV": 4.2, "5 eV": 5.8}, "colour_CIELAB": {"L*": 58, "a*": 2, "b*": 0, "C*": 2}, "sunlight_absorbed_by_an_opaque_piece_percent": 59, "daylight_through_a_10_nm_film_percent": 58, "width_of_hyperbolic_range_eV": 0.0, "absorption_of_a_small_sphere_in_water_um2_per_um3": {"400 to 700 nm": 20, "700 to 1350 nm": 12}, "mean_interband_ε2_from_800_to_2500_nm": 23}, "ground_state": {"method": "r²SCAN", "program": "dft", "energy_above_hull_meV_per_atom": 92, "magnetic_order": "none"}, "notes_on_the_results": {"notes": ["The free electrons' plasma energy is 1.58 eV (1.2 across c and 2.2 along c). The plasmon is given for light polarised along c, where the crystal conducts best. That polarisation's ε₁ first rises through zero at 0.41 eV, but with an ε₂ of 42 that is too damped to count as a plasmon. The lowest zero that is sharp, or has little loss, is the plasmon at 10.74 eV.", "Up to 8 eV, the mean ε₂ of the transitions between bands has local peaks of 43 at 0.9 eV and 7.8 at 4.3 eV. For light polarised along c, the ε₂ of the transitions between bands is already over 1 at 0.3 eV, the lowest energy that is looked at, so no onset is given. A clear window, in which it stays under 1 just above the plasmon, is looked for only where the plasmon lies under 5 eV.", "At 633 nm, depending on the polarisation, it reflects 28% across c and 30% along c, a contrast of 3 points by the unrounded values.", "Between 0.5 and 5 eV, a small sphere of it in water absorbs with its most prominent peak at 2.76 eV, where its cross-section for each volume is 24 μm² per μm³ and ε is 1.8 + 5.7i for the polarisation that absorbs most. By 5 eV that cross-section has risen further, to 39. The sphere's plasmon needs ε₁ near −3.5 and a small ε₂.", "From 1.38 eV to 1.86 eV, ε₁ is negative for one polarisation and positive for another, and that is the widest of several such stretches. But to count as hyperbolic it has to be larger in size than ε₂ in both, and no such range is 0.05 eV wide. Within that stretch it comes nearest at 1.65 eV, where ε is −1.3 + 7.5i across c and 1.4 + 8.4i along c.", "The remaining notes are on the crystal's structure and ground state.", "The ground state's bands, in r²SCAN, touch or overlap only slightly, and that functional can close a real gap."]}, "run_times": {"this_property": ["r²SCAN single point with independent-particle optics (5 atoms, 800 k-points, 400-point k-mesh for the optics, 64 bands, k·p interpolation between the k-points): 37 s on 4 vCPUs (Intel Xeon)."]}}